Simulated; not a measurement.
{"formula": "KEu2Si4O10F", "space_group": "P2_1/c", "property": "electric field gradients and quadrupole couplings", "method": {"name": "r²SCAN", "program": "dft", "known_error": "In our tests on 74 crystals, none a known magnet or with a U, 83 quadrupole couplings lay typically 10% from the measured ones, but small ones can be far off, and in four salts with nearly degenerate d orbitals Fe's Mössbauer splittings were mostly 1.6 to 3 times too large."}, "notes": ["The gradients are for atoms at rest. Vzz is the tensor's principal value of largest size. A coupling is the size of eQVzz/h, for the isotope's tabulated quadrupole moment Q (Stone, IAEA, INDC(NDS)-0833, 2021). A site's number counts its element's sites in the structure's order.", "Spin–orbit coupling is left out, which can move the gradients at and beside Eu. In our tests it moved some heavy elements' by next to nothing, and Bi's in Bi₂Se₃ by over half.", "We haven't compared a gradient at Eu with measurement, so the known error doesn't cover it.", "The gradients are those of the magnetic state, whose order, uneven filling of the orbitals or slight distortion can give a site a gradient or an asymmetry that the structure's symmetry forbids. Where it makes a site's atoms differ, the largest is given. An NQR line leaves out the hyperfine field of that order, which would split it.", "The remaining notes are on the crystal's structure and ground state.", "r²SCAN can make the volume of a compound of divalent Eu 5% too small.", "r²SCAN puts europium's filled 4f states too high, so the real gap may be much wider than r²SCAN's.", "r²SCAN can choose the wrong magnetic order, or give one to a crystal that really has none."], "caution": "Some of these results are doubtful; see the notes after them.", "values": {"sites": {"K": {"Vzz_1e21_V_per_m2": -0.86, "asymmetry": 0.25, "Vzz_axis": "at 38° to its shortest bond (to O)", "isotope": "39K", "quadrupole_coupling_size_MHz": 1.25, "highest_NQR_line_MHz": 0.631}, "Eu1": {"Vzz_1e21_V_per_m2": -16.7, "asymmetry": 0.63, "isotope": "151Eu", "quadrupole_coupling_size_MHz": 365, "highest_NQR_line_MHz": 102}, "Eu2": {"Vzz_1e21_V_per_m2": 12.8, "asymmetry": 0.81, "isotope": "151Eu", "quadrupole_coupling_size_MHz": 279, "highest_NQR_line_MHz": 76.3}, "Si1": {"Vzz_1e21_V_per_m2": -3.38, "asymmetry": 0.03}, "Si2": {"Vzz_1e21_V_per_m2": -3.42, "asymmetry": 0.38}, "Si3": {"Vzz_1e21_V_per_m2": -3.41, "asymmetry": 0.26}, "Si4": {"Vzz_1e21_V_per_m2": -3.08, "asymmetry": 0.32}, "O1": {"Vzz_1e21_V_per_m2": 8.2, "asymmetry": 0.31, "isotope": "17O", "quadrupole_coupling_size_MHz": 5.08, "highest_NQR_line_MHz": 1.5}, "O2": {"Vzz_1e21_V_per_m2": 7.26, "asymmetry": 0.52, "isotope": "17O", "quadrupole_coupling_size_MHz": 4.5, "highest_NQR_line_MHz": 1.29}, "O3": {"Vzz_1e21_V_per_m2": 7.5, "asymmetry": 0.46, "isotope": "17O", "quadrupole_coupling_size_MHz": 4.64, "highest_NQR_line_MHz": 1.34}, "O4": {"Vzz_1e21_V_per_m2": 7.74, "asymmetry": 0.44, "isotope": "17O", "quadrupole_coupling_size_MHz": 4.79, "highest_NQR_line_MHz": 1.39}, "O5": {"Vzz_1e21_V_per_m2": 7.95, "asymmetry": 0.49, "isotope": "17O", "quadrupole_coupling_size_MHz": 4.92, "highest_NQR_line_MHz": 1.42}, "O6": {"Vzz_1e21_V_per_m2": 3.75, "asymmetry": 0.23, "isotope": "17O", "quadrupole_coupling_size_MHz": 2.32, "highest_NQR_line_MHz": 0.689}, "O7": {"Vzz_1e21_V_per_m2": 3.82, "asymmetry": 0.12, "isotope": "17O", "quadrupole_coupling_size_MHz": 2.36, "highest_NQR_line_MHz": 0.707}, "O8": {"Vzz_1e21_V_per_m2": 8.31, "asymmetry": 0.23, "isotope": "17O", "quadrupole_coupling_size_MHz": 5.14, "highest_NQR_line_MHz": 1.53}, "O9": {"Vzz_1e21_V_per_m2": 4.33, "asymmetry": 0.06, "isotope": "17O", "quadrupole_coupling_size_MHz": 2.68, "highest_NQR_line_MHz": 0.803}, "O10": {"Vzz_1e21_V_per_m2": 3.71, "asymmetry": 0.17, "isotope": "17O", "quadrupole_coupling_size_MHz": 2.29, "highest_NQR_line_MHz": 0.684}, "F": {"Vzz_1e21_V_per_m2": -1.86, "asymmetry": 0.32}}}, "structure": {"cell": {"a": 11.474, "b": 8.412, "c": 12.881, "beta": 123.36}, "sites": [["K", "4e", 0.1044, 0.2183, 0.073], ["Eu", "4e", 0.4186, 0.221, 0.9601], ["Eu", "4e", 0.4332, 0.0202, 0.7208], ["Si", "4e", 0.1238, 0.5343, 0.2427], ["Si", "4e", 0.1926, 0.5229, 0.9172], ["Si", "4e", 0.2474, 0.6556, 0.7319], ["Si", "4e", 0.2557, 0.6221, 0.5046], ["O", "4e", 0.027, 0.5432, 0.8615], ["O", "4e", 0.1247, 0.5621, 0.3695], ["O", "4e", 0.1258, 0.7098, 0.1888], ["O", "4e", 0.2056, 0.5779, 0.5983], ["O", "4e", 0.2157, 0.5163, 0.8024], ["O", "4e", 0.2474, 0.0744, 0.7643], ["O", "4e", 0.2641, 0.127, 0.5046], ["O", "4e", 0.2679, 0.6835, 1.0012], ["O", "4e", 0.4001, 0.5414, 0.5454], ["O", "4e", 0.403, 0.7198, 0.8102], ["F", "4e", 0.4277, 0.1878, 0.2866]], "relaxed_in": "r²SCAN", "starting_structure": "a measured one from the Crystallography Open Database"}, "ground_state": {"method": "r²SCAN", "program": "dft", "energy_above_hull_meV_per_atom": 0, "magnetic_order": "ferromagnetic", "kind_of_order_is_decided_in_this_method": false}, "notes_on_the_results": {"notes": ["Where the asymmetry is near 1, Vzz's sign and axis say little.", "The remaining notes are on the crystal's structure and ground state.", "Going by its formulas, the lowest mixture of competing phases holds more trivalent Eu than the crystal does. r²SCAN binds that ion too weakly, and so puts the crystal too low against that mixture.", "The magnetic order is undecided, since the lowest states are too close to rank with confidence."]}, "run_times": {"this_property": ["r²SCAN single point with electric field gradients (72 atoms, 48 k-points, spin-polarised): 3.5 min on 16 vCPUs (AMD EPYC)."]}}